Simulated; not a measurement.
{"material": "amorphous SiO₂/largely crystalline HfO₂ with an oxide layer of 50% Ge and 50% Sr, at 3.6×10¹⁴ cations/cm²", "family": "thinner and thicker dipole layers between amorphous silica and largely crystalline hafnia", "design": {"dopant": "Sr", "codopant": "Ge", "share": 50, "cations": 4}, "added_cations_1e14_per_cm2": {"Ge": 1.81, "Sr": 1.81}, "method": "Learned potentials made this structure. NEP89 quenched the two films, and PET-MAD relaxed them, and then, with every mass set to 25 u, melted the middle of the stack at 5000 K, held it at 3200 K for 4.5 ps, cooled it to 1400 K in 9 ps and then to 100 K, and relaxed it. r²SCAN at 500 eV (PAW, Γ point, dipole correction) then relaxed it for up to 12 steps, towards 0.12 eV/Å. Atoms tagged 0 stayed where the potentials put them, and those tagged 2 moved as one body. The undoped stacks' and crystalline oxides' values were calculated beforehand in the DFT code, with the same PAW files. A threshold shift is the vacuum step of a blank, which is the same stack with a layer of HfO₂, less this stack's. The blank's layer has as many cations as this one. What HSE06 adds to the blank is taken from a blank with eight. No cell was tested for whether bonds still join the silica to the hafnia.", "check_against_measurements": "At this dose the method failed its check. With La, Al and Y, mean shifts from the blank were 0.165 V off, where predicting no shift gives 0.166, though the three came out in the measured order. From the stack with no layer, which wasn't the check's zero, they were 0.05 V off. The measured values were interpolated or scaled from other doses, and the other elements and quantities are unchecked at this one. No measured shift was compared for Ge. Measured with Sr alone, in other stacks: the most negative of five caps of unknown dose (Kirsch et al., Applied Physics Letters, 2008), whose shifts were 0.25 to 0.6 V in size (Sivasubramani et al., VLSI Symposium 2007).", "limits": "There is no silicon channel, gate metal or fixed charge, and the layer was put at the interface by hand. The potentials have no explicit long-range electrostatics. PET-MAD's energies favour large dipoles more than r²SCAN's do, so it probably exaggerates differences between layers. The slab's free faces can set its gap. The melt's height is fixed by an assumed volume for each oxide, which the added thickness mostly repeats.", "note": "This is one small glass. Its step scatters from glass to glass by 0.6 to 1.2 V, depending on the layer, so only the mean of many is a prediction. A state's shares are as the DFT code divides it among the atoms, and another division would give other shares.", "zero_of_the_shifts": "The blank only adds HfO₂ to HfO₂, which should shift nothing, yet its vacuum step lies 0.21 ± 0.05 V from that of the stack with no layer, for an unknown cause. So the zero of these shifts is unsure by about that much, and those from the blank were mostly more negative than the measured ones.", "threshold_shift_of_all_cells_V": {"mean": -0.44, "standard_error": 0.072, "cells": 128, "mean_from_the_stack_with_no_layer": -0.226}, "r2SCAN": {"vacuum_step_hafnia_less_silica_eV": -1.958, "slab_gap_eV": 3.309, "highest_filled_state_shares": {"O": 0.94, "Si": 0.05, "Hf": 0.0, "Ge": 0.0, "Sr": 0.01}, "lowest_empty_state_shares": {"O": 0.4, "Si": 0.0, "Hf": 0.6, "Ge": 0.0, "Sr": 0.0}, "threshold_shift_V": 1.295, "largest_force_left_eV_per_angstrom": 0.037, "dopants": {"Ge": {"effective_coordination_number": 3.94, "oxygen_bond_angstrom": 1.758, "share_of_its_oxygens_on_Si": 0.29, "share_of_its_oxygens_on_Hf": 0.43}, "Sr": {"effective_coordination_number": 5.63, "oxygen_bond_angstrom": 2.598, "share_of_its_oxygens_on_Si": 0.75, "share_of_its_oxygens_on_Hf": 0.17}}, "Si_O_Si_bridges": 43, "oxygens_on_one_Si": 11, "O_O_bonds": 0}, "structure_from_the_learned_potentials": {"cell_angstrom": [10.5, 10.5, 28.0], "elements": "O O O O O O O O O Si O O Si Si O Si Si Si O O O O O O O Si O O O O O Si O O O O O O O O O O Si Si Si O Si O O O Si O O O Si Si O O Si Si Si O Si O Si Si O O Si O Si Si O Hf O O Hf Hf Hf O O Hf Hf O O O O Hf O O O O Hf Hf Hf Hf Hf O O O O Hf Hf O O O Hf O Hf O O O Hf Hf O O Hf O O Hf O Hf O O O Hf Hf O O O O O O Hf O O O O O O O O O O Ge Ge O O O O Sr Sr O O", "tags": "0110111011010100010100100010011100100001110011011111110100010000010011112111221212211112112211111122211222221222112122222212122111112212221211111111111111", "positions_angstrom": [[2.528, 2.356, 7.964], [9.164, 7.794, 16.608], [0.943, 1.01, 12.542], [9.384, 2.866, 5.691], [3.193, 3.933, 15.28], [0.325, 4.246, 11.937], [2.039, 3.15, 13.006], [5.701, 1.542, 8.35], [4.748, 1.388, 10.591], [1.76, 7.733, 10.171], [9.777, 0.232, 5.961], [0.995, 6.315, 10.553], [1.121, 2.605, 8.738], [0.734, 2.533, 11.935], [4.651, 5.591, 5.422], [5.046, 5.304, 8.576], [5.757, 1.38, 6.737], [9.585, 9.322, 10.008], [10.267, 6.33, 7.777], [9.076, 0.158, 10.736], [6.161, 8.542, 8.079], [0.676, 4.146, 8.582], [3.45, 0.707, 18.697], [8.3, 8.687, 6.41], [2.06, 7.514, 8.562], [2.782, 2.344, 6.346], [3.032, 7.669, 11.072], [6.246, 7.569, 5.636], [6.214, 5.723, 7.544], [8.658, 8.091, 10.635], [0.638, 8.934, 10.329], [10.279, 5.538, 11.2], [2.756, 3.814, 5.658], [6.211, 10.37, 6.262], [7.212, 2.047, 10.67], [10.495, 1.789, 7.897], [9.468, 9.701, 8.416], [2.093, 6.323, 6.252], [4.251, 1.66, 6.124], [3.973, 9.505, 9.281], [1.221, 2.339, 10.336], [5.812, 9.167, 10.68], [6.706, 8.83, 6.582], [8.045, 3.649, 6.278], [6.895, 9.604, 16.718], [7.17, 9.544, 15.116], [3.29, 5.213, 6.24], [8.844, 8.748, 13.162], [0.491, 4.024, 15.087], [4.919, 6.677, 9.49], [4.52, 10.258, 10.682], [5.411, 3.937, 9.507], [7.921, 0.67, 13.1], [7.048, 6.909, 12.679], [1.117, 7.121, 7.291], [8.36, 1.284, 11.621], [1.428, 1.684, 5.697], [7.371, 4.934, 5.45], [9.78, 4.975, 8.543], [1.947, 4.172, 14.282], [6.162, 5.963, 5.939], [6.855, 2.518, 6.301], [9.676, 9.382, 6.845], [8.59, 4.231, 7.718], [10.389, 1.69, 6.265], [5.188, 8.351, 9.367], [3.717, 4.89, 7.77], [0.492, 8.458, 6.6], [8.451, 9.966, 14.144], [9.202, 5.201, 10.026], [5.826, 2.304, 9.792], [8.418, 7.568, 12.182], [3.454, 9.228, 22.578], [2.295, 10.321, 13.325], [1.488, 0.385, 16.871], [1.756, 5.795, 16.919], [1.705, 2.828, 22.148], [1.706, 8.077, 22.146], [6.795, 4.55, 17.008], [6.957, 6.788, 22.515], [10.164, 2.637, 17.92], [3.454, 5.413, 21.048], [5.205, 8.076, 22.147], [10.377, 0.303, 18.908], [9.46, 2.412, 12.022], [2.037, 3.366, 17.844], [6.975, 5.738, 18.786], [10.459, 0.163, 21.047], [3.266, 0.195, 14.966], [4.968, 3.317, 17.64], [10.453, 3.978, 22.572], [5.204, 9.543, 20.758], [0.245, 4.391, 17.118], [5.302, 1.484, 18.348], [5.146, 7.098, 18.454], [1.494, 1.548, 18.411], [3.474, 4.594, 17.113], [10.434, 8.136, 18.743], [10.456, 6.789, 22.514], [3.456, 1.538, 22.52], [1.706, 4.292, 20.756], [10.284, 9.429, 16.911], [3.225, 9.66, 16.625], [8.707, 9.547, 20.754], [1.707, 1.566, 20.566], [8.708, 6.818, 20.56], [8.705, 2.826, 22.141], [10.456, 9.23, 22.572], [8.624, 1.422, 18.46], [6.952, 3.977, 22.568], [5.202, 1.564, 20.56], [6.956, 1.537, 22.511], [8.892, 6.835, 18.278], [1.738, 7.194, 18.412], [5.205, 6.815, 20.563], [6.877, 0.524, 19.082], [5.203, 2.827, 22.142], [8.704, 4.295, 20.753], [8.711, 1.567, 20.558], [10.455, 5.412, 21.046], [1.708, 6.814, 20.563], [6.955, 0.16, 21.046], [2.117, 5.75, 13.811], [3.455, 3.98, 22.574], [1.544, 8.449, 16.8], [6.954, 5.412, 21.046], [3.455, 0.162, 21.052], [0.007, 5.59, 18.853], [5.143, 5.815, 16.917], [9.48, 6.311, 12.388], [3.468, 5.747, 18.934], [3.792, 7.937, 15.708], [1.708, 9.541, 20.754], [8.706, 8.079, 22.143], [6.658, 8.266, 17.657], [3.455, 6.787, 22.518], [10.456, 1.538, 22.518], [5.203, 4.293, 20.752], [3.564, 8.323, 18.425], [6.956, 9.228, 22.571], [7.322, 2.648, 17.554], [6.836, 5.019, 14.981], [8.302, 10.329, 17.251], [8.8, 5.081, 16.962], [3.056, 7.244, 14.277], [6.002, 5.723, 13.512], [5.467, 10.472, 16.936], [9.758, 10.218, 15.066], [3.688, 10.187, 12.025], [1.929, 8.423, 13.694], [8.871, 4.16, 13.695], [3.525, 5.322, 11.573], [5.685, 4.435, 12.463], [4.53, 6.706, 13.463]]}, "structure_after_r2SCAN": {"cell_angstrom": [10.5, 10.5, 28.0], "elements": "O O O O O O O O O Si O O Si Si O Si Si Si O O O O O O O Si O O O O O Si O O O O O O O O O O Si Si Si O Si O O O Si O O O Si Si O O Si Si Si O Si O Si Si O O Si O Si Si O Hf O O Hf Hf Hf O O Hf Hf O O O O Hf O O O O Hf Hf Hf Hf Hf O O O O Hf Hf O O O Hf O Hf O O O Hf Hf O O Hf O O Hf O Hf O O O Hf Hf O O O O O O Hf O O O O O O O O O O Ge Ge O O O O Sr Sr O O", "tags": "0110111011010100010100100010011100100001110011011111110100010000010011112111221212211112112211111122211222221222112122222212122111112212221211111111111111", "positions_angstrom": [[2.528, 2.356, 7.964], [8.781, 8.174, 16.368], [0.677, 1.131, 12.503], [9.384, 2.866, 5.691], [2.844, 4.087, 15.217], [0.17, 4.374, 11.909], [1.843, 3.248, 12.955], [5.701, 1.542, 8.35], [4.706, 1.414, 10.563], [1.715, 7.802, 10.15], [9.777, 0.232, 5.961], [0.872, 6.438, 10.546], [1.121, 2.605, 8.738], [0.57, 2.655, 11.89], [4.651, 5.591, 5.422], [5.046, 5.304, 8.576], [5.757, 1.38, 6.737], [9.569, 9.397, 9.996], [10.267, 6.33, 7.777], [9.04, 0.246, 10.681], [6.161, 8.542, 8.079], [0.676, 4.146, 8.582], [3.034, 1.104, 18.49], [8.3, 8.687, 6.41], [2.06, 7.514, 8.562], [2.782, 2.344, 6.346], [2.984, 7.69, 11.047], [6.246, 7.569, 5.636], [6.214, 5.723, 7.544], [8.608, 8.187, 10.576], [0.63, 9.038, 10.335], [10.146, 5.679, 11.187], [2.756, 3.814, 5.658], [6.211, 10.37, 6.262], [7.164, 2.156, 10.547], [10.495, 1.789, 7.897], [9.468, 9.701, 8.416], [2.093, 6.323, 6.252], [4.251, 1.66, 6.124], [3.941, 9.523, 9.182], [1.186, 2.404, 10.343], [5.718, 9.197, 10.667], [6.706, 8.83, 6.582], [8.045, 3.649, 6.278], [6.499, 9.961, 16.504], [6.784, 9.823, 14.914], [3.29, 5.213, 6.24], [8.525, 8.863, 13.114], [0.162, 4.267, 14.912], [4.882, 6.696, 9.462], [4.437, 10.291, 10.588], [5.364, 3.952, 9.494], [7.663, 0.828, 12.904], [6.84, 6.976, 12.428], [1.117, 7.121, 7.291], [8.264, 1.387, 11.484], [1.428, 1.684, 5.697], [7.371, 4.934, 5.45], [9.78, 4.975, 8.543], [1.651, 4.337, 14.16], [6.162, 5.963, 5.939], [6.855, 2.518, 6.301], [9.676, 9.382, 6.845], [8.59, 4.231, 7.718], [10.389, 1.69, 6.265], [5.148, 8.364, 9.336], [3.717, 4.89, 7.77], [0.492, 8.458, 6.6], [8.11, 10.155, 13.983], [9.133, 5.269, 9.987], [5.756, 2.342, 9.75], [8.235, 7.679, 12.092], [3.021, 9.696, 22.335], [2.054, 10.412, 13.096], [1.131, 0.752, 16.633], [1.373, 6.16, 16.669], [1.272, 3.295, 21.905], [1.272, 8.544, 21.902], [6.405, 4.906, 16.818], [6.524, 7.255, 22.271], [9.753, 2.992, 17.604], [3.021, 5.88, 20.804], [4.772, 8.543, 21.903], [9.961, 0.716, 18.662], [9.313, 2.55, 11.893], [1.597, 3.794, 17.734], [6.54, 6.148, 18.578], [10.025, 0.63, 20.804], [2.966, 0.409, 14.718], [4.583, 3.727, 17.563], [10.02, 4.446, 22.328], [4.77, 10.01, 20.515], [-0.156, 4.782, 16.903], [4.878, 1.854, 18.114], [4.733, 7.48, 18.19], [1.082, 1.935, 18.158], [3.079, 4.943, 16.96], [10.011, 8.55, 18.512], [10.023, 7.256, 22.271], [3.023, 2.006, 22.277], [1.272, 4.759, 20.513], [9.913, 9.815, 16.72], [2.841, 9.975, 16.406], [8.274, 10.014, 20.511], [1.274, 2.033, 20.323], [8.275, 7.285, 20.317], [8.272, 3.293, 21.898], [10.023, 9.697, 22.329], [8.205, 1.82, 18.204], [6.519, 4.444, 22.324], [4.768, 2.031, 20.317], [6.523, 2.004, 22.268], [8.457, 7.251, 18.03], [1.314, 7.568, 18.168], [4.772, 7.282, 20.319], [6.46, 0.935, 18.844], [4.77, 3.294, 21.898], [8.271, 4.762, 20.51], [8.277, 2.034, 20.315], [10.021, 5.879, 20.803], [1.274, 7.281, 20.319], [6.522, 0.628, 20.802], [1.918, 5.885, 13.649], [3.022, 4.447, 22.33], [1.142, 8.801, 16.562], [6.521, 5.879, 20.802], [3.022, 0.629, 20.808], [-0.376, 6.025, 18.618], [4.749, 6.153, 16.682], [9.308, 6.44, 12.354], [3.046, 6.173, 18.705], [3.43, 8.208, 15.554], [1.275, 10.008, 20.511], [8.273, 8.546, 21.899], [6.296, 8.627, 17.458], [3.022, 7.254, 22.274], [10.022, 2.005, 22.274], [4.769, 4.761, 20.508], [3.156, 8.715, 18.21], [6.522, 9.695, 22.328], [6.901, 2.984, 17.245], [6.558, 5.261, 14.819], [7.891, 10.708, 17.03], [8.4, 5.462, 16.816], [2.796, 7.413, 14.114], [5.752, 5.902, 13.339], [5.072, 10.812, 16.716], [9.386, 10.536, 14.887], [3.458, 10.24, 11.826], [1.624, 8.536, 13.508], [8.512, 4.245, 13.496], [3.303, 5.327, 11.472], [5.453, 4.551, 12.364], [4.313, 6.89, 13.378]]}, "run_times": ["melt and quench of 2 cells with the learned potential PET-MAD, 64 runs (154 atoms): 1,842 to 5,367 s each on 4 vCPUs (AMD EPYC, Intel Xeon).", "r²SCAN relaxation, 128 runs (154 atoms): 109 to 813 s each on 16 vCPUs (AMD EPYC, Intel Xeon).", "HSE06 single point, 4 runs (154 atoms): 447 to 645 s each on 16 vCPUs (AMD EPYC)."]}